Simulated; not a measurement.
{"formula": "SrBe2N2", "space_group": "I4/mcm", "property": "point defect", "of": {"defect": "Li on Sr's site"}, "method": {"name": "r²SCAN supercell at one k-point, searched from several starting structures in PBEsol, corrected for its size, and set against HSE06's band edges", "program": "VASP 6.6.1, with our DFT code for the band edges and the permittivity, and pydefect 0.10.1 for the correction", "known_error": "Twenty-four acceptors' levels were 0.26 eV from measured ones on average, and mostly too deep, and localised holes were up to 0.8 eV too deep; formation energies were 0.5 eV off for Schottky and Frenkel pairs, nearly all in halides, and a like calculation of neutral oxygen vacancies was 0.8 eV off."}, "notes": ["Charges from +1 to −1 were calculated, in a supercell of 80 atoms whose images lie 10.9 Å apart. There, at one mean-value k-point, away from Γ, VASP relaxed nine defect structures with PBEsol, and then, with r²SCAN, the best at each charge that the defect held. A relaxation stops, often at its first step in the second functional, once it is predicted to gain under 4 meV more in the first or 8 meV in the second, and that gain is counted. One that runs out of steps may have up to 50 meV left. The size correction (after Kumagai and Oba) uses a static permittivity of 10.3 to 15.2 by axis.", "N₂ is taken as no richer than at 1000 K and 1 bar, and all else is at 0 K.", "The remaining notes are on the crystal's structure and ground state.", "The gap in r²SCAN is typically 20 to 30% too narrow, by our tests."], "caution": "Some of these results are doubtful; see the notes after them.", "structure": {"cell": {"a": 5.598, "c": 7.564}, "sites": [["Sr", "4a", 0, 0, 0.25], ["Be", "8h", 0.127, 0.627, 0], ["N", "8h", 0.3321, 0.8321, 0]], "relaxed_in": "r²SCAN", "starting_structure": "a measured one from the Crystallography Open Database"}, "values": {"host_band_gap_eV": 3.06, "stable_charges": [0, -1], "further_charges_may_be_stable": true, "transition_levels": [{"charges": "0/-1", "above_valence_band_eV": 0.5, "below_conduction_band_eV": 2.57}], "formation_energy_with_fermi_level_at_valence_band_top_eV": {"0": 2.88, "-1": 3.37}, "formation_energy_with_fermi_level_in_mid_gap_eV": 1.84, "growth_for_these_energies": {"favours_the_defect": "most", "chemical_potentials_from_elements_at_0_K_eV": {"Li": -0.62, "Sr": -1.37}, "in_equilibrium_with": ["N₂ gas at 1000 K and 1 bar", "solid Be₃N₂ from the Materials Project", "solid LiBeN from the Materials Project"]}, "unpaired_electrons": {"0": 1, "-1": 0}}, "ground_state": {"method": "r²SCAN", "program": "our DFT code", "energy_above_hull_meV_per_atom": 0, "magnetic_order": "none"}, "notes_on_the_results": {"notes": ["Aligned by the mean electrostatic potential, HSE06's valence-band top lies 0.67 eV below r²SCAN's, and its conduction-band bottom 0.07 eV above r²SCAN's, whose gap is 2.33 eV with the supercell's settings. Unless it is said below, a deep level stays put while those edges move, so its depth changes by that edge's shift.", "At the level (0/−1) the hole is localised on and around one N (one with 3 Be and 3 Sr neighbours), though it is at the point of spreading. Its energy is taken from the orbital that it empties, in the distorted cell with that orbital filled, since r²SCAN would spread it out, and moves with the valence-band top from r²SCAN to HSE06. In our tests holes that spread this far over their neighbours came out 0.2 to 0.3 eV too deep in a cell of the usual size. It isn't known whether the defect can turn positive, since no starting structure put a second hole into the first one's distortion.", "At a charge of −1, it has 8 N at 2.72 to 2.98 Å and 8 Be at 2.73 to 2.96 Å, where Sr had 8 N at 2.81 Å and 8 Be at 2.91 Å. At a charge of 0 the defect has the localised hole. 27% of its orbital is on one N, with 43% in all on three more N, up to 5.6 Å away. The first N's 3 bonds to Be, of 1.62 to 1.66 Å, change by between −0.02 and +0.07 Å, and its 3 bonds to Sr, of 2.75 to 2.81 Å, lengthen by 0.04 Å. Farther out, one Li at 2.94 Å moves most, by 0.55 Å outwards.", "The following capture's numbers are only for information, and aren't settled, since the carrier is loosely trapped, and in GaN such a one's emission came out 0.8 eV too low. At a charge of 0 the defect can capture an electron from the conduction-band bottom, which frees 2.57 eV. The atoms then move, by 2.1 amu^½ Å in mass-weighted distance, and give 0.71 eV to phonons, so the emission peaks at 1.85 eV. Of that relaxation, 0.25 eV is the correction for the cell's size, mostly for the ions' polarisation beyond it. The motion and its forces are only those within the cell. By the forces that set off that motion, the phonons' mean energy is 95 meV, and so the Huang–Rhys factor is 7.5. That makes the band 0.61 eV wide at half its height in the cold, and 0.63 eV at 300 K. The two states' parabolas cross 1.2 eV up, which is the classical barrier to capture without light. Any error in HSE06's gap passes into these energies.", "Only the nearest neighbours are listed, so longer bonds may be left out. HSE06 often makes so wide a gap too narrow, by a few tenths of an eV or, in the widest, by over 2 eV, so levels may lie further from one edge or both than is given, and one just inside the true gap may be missed. The edges' error also passes into the formation energies of charged states, and of those with a shallow or localised carrier."]}, "run_times": {"this_property": ["Our DFT code, r²SCAN single point (10 atoms, 75 k-points): 5 s on 4 vCPUs (Intel Xeon 6975P-C).", "Our DFT code, HSE06 single point with band energies (10 atoms, 75 k-points, bands at 6 k-points): 44 s on 16 vCPUs (AMD EPYC).", "Our DFT code, r²SCAN single point with band energies (10 atoms, 6×6×6 k-mesh, bands at 4 k-points): 7 s on 4 vCPUs (Intel Xeon 6975P-C).", "Our DFT code, r²SCAN DFPT Γ-point phonons, permittivity and Born charges with their ground state (10 atoms, 5×5×5 k-mesh, further k-points of its own for the field's response): 14 s on 16 vCPUs (AMD EPYC).", "pydefect, finite-size charge corrections, 15 runs: 2 to 3 s each on 4 vCPUs (AMD EPYC), summing to 38 s.", "Its runs, timed or not, include those on the perfect crystal, and any on an element, but not those behind its hull of competing phases."]}}